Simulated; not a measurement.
{"formula": "AuAlAt4", "space_group": "I-4", "property": "refractive index and optical absorption", "method": {"name": "r²SCAN with spin–orbit coupling, by independent particles, with the shift that would give HSE06's gap without the coupling, and without excitons, local fields or phonons", "program": "dft", "known_error": "In our tests it missed 15 measured gaps of compounds of Tl, Pb or Bi by 0.4 eV on average, mostly too low, and eight refractive indices were 4% too high."}, "notes": ["Each transition is smeared by 0.1 eV, which limits how well an onset is placed.", "The remaining notes are on the crystal's structure and ground state.", "Nearly all the compounds of At from which the hull is built are copies of like elements' compounds, so a missing competing phase is likelier than usual.", "Spin–orbit coupling, left out unless a result names it, is strong in At. In our r²SCAN tests it raised four astatides' formation energies by 0.2 eV per At atom, lowered KAtF₄'s by as much, and narrowed the astatides' gaps by up to 0.9 eV.", "The gap in r²SCAN+rVV10 is typically 20 to 30% too narrow, by our tests.", "With spin–orbit coupling a gap in r²SCAN+rVV10 is usually too narrow, so it needn't be nearer the real one than the gap without."], "caution": "Some of these results are doubtful; see the notes after them.", "values": {"refractive_index_at_long_wavelengths": 2.51, "electronic_permittivity": 6.32, "refractive_index_at_589_nm": 2.79, "refractive_index_at_589_nm_by_polarisation": {"across c": 2.79, "along c": 2.78}, "birefringence_at_long_wavelengths": 0.011, "birefringence_at_589_nm": 0.016, "abbe_number": null, "onset_of_direct_absorption_at_1_per_μm_eV": 1.53, "onset_above_band_gap_eV": 0.07, "onset_of_direct_absorption_at_10_per_μm_eV": 2.51, "direct_absorption_at_589_nm_per_μm": 5.4, "efficiency_of_an_ideal_solar_cell_0.5_μm_thick_by_direct_absorption_percent": 30.1}, "structure": {"cell": {"a": 6.367, "c": 11.904}, "sites": [["Au", "2a", 0, 0, 0], ["Al", "2c", 0, 0.5, 0.25], ["At", "8g", 0.2263, 0.2332, 0.3728]], "relaxed_in": "r²SCAN+rVV10", "starting_structure": "a guess, made by putting other elements into a structure that a learned potential had relaxed, and scaling its cell"}, "ground_state": {"method": "r²SCAN+rVV10", "program": "dft", "energy_above_hull_meV_per_atom": 54, "magnetic_order": "none"}, "notes_on_the_results": {"notes": ["Every transition is moved up by 0.45 eV, which without the coupling would make the least direct gap 2.28 eV, as in HSE06. The coupling narrows r²SCAN's least direct gap by 0.81 eV, to 1.02 eV, which the shift makes 1.47 eV. It narrows r²SCAN's band gap by 0.81 eV, and the same change turns the 2.28 eV in HSE06 into 1.47 eV.", "The polarisations' onsets lie close together: their spread, from where one reaches 1 per μm to where all do, is 0.01 eV.", "Up to 8 eV, the mean ε₂, smoothed by 0.1 eV, has peaks of 5.2 at 2.9 eV and 6.5 at 6.2 eV.", "Light of 589 nm lies above the direct gap, so the index there is the real part of a complex one, which we haven't tested and which can change fast with the wavelength. The mean index rises by 0.2557 from 656 to 486 nm, for an Abbe number of 7.0, which doesn't count, since the crystal absorbs at or near those wavelengths.", "Sunlight (AM1.5G) offers 30.1 mA/cm² above the band gap of 1.47 eV, of which a film 500 nm thick on a mirror, with no reflection at its front, absorbs 27.9. With only the radiative loss of a perfect absorber with that gap, a film's efficiency would be 30.1%.", "Without the coupling, by the same functional and shift, absorption would reach 1 per μm at 2.32 eV, which is 0.04 eV above its band gap of 2.28 eV; the index at 589 nm would be 2.63; a film's efficiency would be 15.7%.", "HSE06's own gap with the coupling is 1.33 eV, where this spectrum takes 1.47."]}, "run_times": {"this_property": ["r²SCAN single point, 2 runs (6 atoms): 12 s (36 k-points) and 27 s (144 k-points) on 4 vCPUs (Intel Xeon).", "r²SCAN single point with band energies, 2 runs (6 atoms, 36 k-points): 9 s (bands at 3 k-points) and 39 s (bands at 62 k-points) on 4 vCPUs (Intel Xeon).", "HSE06 single point (6 atoms, 4×4×4 k-mesh): 47 s on 16 vCPUs (Intel Xeon).", "r²SCAN+SOC single point with band energies (6 atoms, 36 k-points, with a search for the band edges over many further k-points): 41 s on 16 vCPUs (AMD EPYC).", "r²SCAN+SOC single point with independent-particle optics (6 atoms, 5×5×5 k-mesh, 15×15×15 k-mesh for the optics, 82 empty bands): 18 min on 16 vCPUs (AMD EPYC).", "r²SCAN single point with independent-particle optics (6 atoms, 5×5×5 k-mesh, 15×15×15 k-mesh for the optics, 41 empty bands): 4.7 min on 16 vCPUs (Intel Xeon).", "r²SCAN single point with independent-particle optics (6 atoms, 75 k-points, 41 empty bands, k·p interpolation between the k-points): 3.5 min on 4 vCPUs (Intel Xeon).", "Together these used 6.9 vCPU-hours."]}}